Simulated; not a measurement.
{"material": "amorphous Al₄₇La₂₈Zr₁₉Hf₆ oxynitride with 39% N", "family": "amorphous high-κ oxides", "design": {"base": "Al", "second": "Zr", "second_percent": 19, "third": "Hf", "third_percent": 6, "fourth": "La", "fourth_percent": 28, "nitrogen": 39}, "nominal_atomic_percent": {"Al": 19.92, "Hf": 2.54, "La": 11.87, "N": 22.47, "O": 35.15, "Zr": 8.05}, "method": "One cell of this glass, which learned potentials quenched from the melt and DFT then relaxed. One cell's values scatter about the glass's. Springs kept the hot anions from pairing. So fast a quench leaves more disorder than a real glass has, and the composition may really crystallise or unmix. VASP then calculated the cells in r²SCAN+rVV10 at one k-point, without spin. A cell counts as relaxed if no force is over 0.15 eV/Å. A learned potential proposes how the ions follow a strain or a field, and directions in which it slides are pinned. That can leave one cell's modulus a fifth too high. The moduli are Voigt's averages, an upper bound. Neighbours are counted within 1.32 times the cation's usual distance to its three nearest anions, and their means are over the cations. The mean bond length averages each kind of bond's median. The formation energy is from the elements' crystals and molecules, whose runs had their own cutoff and k-meshes, with no correction. The electrons' responses are plain r²SCAN's. The spectrum is of independent electrons on a finer mesh, with the empty bands raised by HSE06's shift. Tauc's line is fitted where α is 30,000 to 200,000 per cm, and no gap is given where it ends well below the cells' lowest transitions. The index is at 633 nm, from ε∞ in a finite field, with that spectrum's dispersion.", "check_against_measurements": {"summary": "Against measurements on dense films and bulk glasses of oxides and oxynitrides, this method's mean error, and its root-mean-square error in a change, were: density 1% low and 5% (45 cases); Young's modulus 18% low and 21% (29 cases); index 1% high and 3% (34 cases); dielectric constant κ 3% low and 37% (76 cases); Tauc gap 13% low and 23% (31 cases, and 1 with no value). Over amorphous materials of all sorts, they were 1% high and 2% for 50 bond lengths, and 1% high and 13% for 53 coordination numbers. No formation energy or thermal conductivity was compared.", "properties": {"density": {"bar": "met", "least_change_taken_as_resolved": "12%"}, "Young's modulus": {"bar": "missed, with an error in a change of 21% (23% among films), against a bar of 11% and 64% for predicting no change", "least_change_taken_as_resolved": "26%"}, "refractive index": {"bar": "missed, with an error in a change of 4.1% among films, against a bar of 3.5% and 19% for predicting no change", "least_change_taken_as_resolved": "7%"}, "dielectric constant κ": {"bar": "missed, with an error in a change of 37% (45% among films), against a bar of 15% and 90% for predicting no change", "least_change_taken_as_resolved": "57%"}, "Tauc gap": {"bar": "missed, with an error in a change of 23%, against a bar of 9% and 39% for predicting no change", "least_change_taken_as_resolved": "26%"}, "mean bond length": {"bar": "missed, with an error in a change of 2.7% among films, against a bar of 2% and 22% for predicting no change", "least_change_taken_as_resolved": "4%"}, "mean coordination number": {"bar": "missed, with an error in a change of 13% (15% among films), against a bar of 10% and 69% for predicting no change", "least_change_taken_as_resolved": "17%"}}}, "atoms_in_the_cell": {"Al": 19, "Hf": 3, "La": 11, "N": 22, "O": 34, "Zr": 8}, "density_g_per_cm3": 5.239, "youngs_modulus_gpa": 127.394, "mean_coordination": 5.195, "mean_bond_length_angstrom": 2.179, "formation_energy_ev_per_atom": -2.651, "static_dielectric_constant": 20.031, "refractive_index": 2.188, "tauc_gap_ev": 3.338, "bulk_modulus_gpa": 107.961, "shear_modulus_gpa": 48.873, "electronic_dielectric_constant": 4.551, "hse06_gap_between_levels_at_gamma_ev": 3.346, "failures": [], "structure_from_the_learned_potential": {"cubic_cell_side_angstrom": 10.978, "positions_angstrom": {"Al": [[9.559, 3.397, 10.504], [1.458, 3.256, 10.469], [5.71, 0.569, 6.481], [5.772, 9.252, 5.036], [4.521, 10.704, 9.163], [0.472, 8.867, 4.579], [0.7, 6.209, 10.116], [0.887, 1.327, 8.848], [3.95, 4.562, 10.279], [9.034, 8.721, 2.827], [9.029, 3.389, 5.372], [0.003, 4.018, 7.855], [0.625, 1.925, 5.715], [1.116, 9.788, 10.113], [3.913, 2.505, 8.238], [6.021, 2.54, 4.095], [6.254, 3.447, 6.737], [7.117, 8.989, 9.561], [5.401, 4.684, 2.248]], "Hf": [[8.571, 5.676, 8.072], [2.944, 3.162, 2.341], [0.82, 8.154, 1.363]], "La": [[2.251, 9.973, 7.039], [3.885, 7.89, 10.317], [7.471, 5.983, 4.424], [6.293, 2.433, 0.028], [3.364, 7.108, 3.532], [8.112, 6.503, 0.517], [5.921, 9.846, 1.492], [8.988, 1.096, 7.992], [8.671, 8.687, 6.532], [0.604, 0.676, 2.801], [4.884, 6.426, 7.199]], "N": [[10.057, 3.824, 1.242], [2.136, 1.949, 4.487], [2.787, 10.224, 9.494], [1.378, 10.248, 0.958], [10.766, 0.0, 9.672], [0.009, 5.781, 8.412], [4.319, 3.586, 6.724], [9.384, 0.974, 2.147], [2.011, 4.725, 3.223], [4.32, 3.983, 0.983], [1.639, 2.296, 1.058], [9.882, 9.697, 4.162], [0.67, 0.818, 7.128], [6.292, 7.682, 5.689], [10.904, 6.387, 0.782], [10.955, 2.968, 9.353], [7.171, 3.51, 5.095], [9.798, 1.701, 5.028], [6.36, 8.028, 0.164], [2.522, 2.105, 9.434], [9.612, 4.378, 3.899], [0.518, 8.37, 6.311]], "O": [[4.717, 9.417, 3.56], [4.946, 3.318, 9.422], [2.828, 7.697, 1.44], [2.79, 5.952, 5.723], [4.569, 5.966, 9.482], [6.782, 4.977, 7.468], [4.898, 0.513, 10.727], [8.946, 6.458, 6.267], [1.151, 7.998, 10.139], [8.769, 7.0, 2.776], [5.416, 6.247, 2.957], [6.786, 1.82, 7.293], [1.062, 3.65, 6.444], [2.109, 4.941, 10.284], [8.558, 1.913, 10.395], [7.008, 10.564, 5.548], [9.789, 9.061, 1.244], [5.463, 9.281, 8.852], [7.526, 9.602, 3.036], [4.46, 10.15, 5.956], [2.82, 7.626, 7.893], [5.078, 1.368, 4.992], [0.76, 7.572, 3.339], [8.074, 10.008, 8.262], [1.912, 9.974, 4.365], [7.575, 10.386, 10.781], [7.076, 4.241, 1.796], [3.73, 0.917, 2.25], [9.372, 3.746, 7.115], [8.045, 7.428, 8.909], [4.691, 3.62, 3.603], [4.491, 0.859, 7.829], [8.483, 4.667, 9.898], [6.921, 1.624, 2.888]], "Zr": [[8.477, 0.322, 4.006], [9.385, 10.958, 0.304], [2.831, 3.881, 5.321], [2.818, 0.715, 0.264], [0.026, 5.223, 2.57], [3.601, 0.206, 4.142], [8.74, 3.083, 2.528], [1.318, 6.728, 7.005]]}}, "structure_relaxed_by_dft": {"cubic_cell_side_angstrom": 10.964, "positions_angstrom": {"Al": [[9.529, 3.394, 10.479], [1.443, 3.25, 10.454], [5.703, 0.572, 6.473], [5.76, 9.241, 5.042], [4.528, 10.696, 9.141], [0.478, 8.841, 4.566], [0.699, 6.204, 10.086], [0.894, 1.335, 8.844], [3.922, 4.554, 10.252], [9.055, 8.711, 2.814], [8.998, 3.362, 5.378], [10.958, 4.01, 7.848], [0.612, 1.916, 5.705], [1.138, 9.78, 10.112], [3.901, 2.507, 8.223], [6.003, 2.538, 4.073], [6.24, 3.448, 6.732], [7.126, 8.968, 9.54], [5.362, 4.688, 2.243]], "Hf": [[8.561, 5.665, 8.053], [2.919, 3.167, 2.348], [0.847, 8.124, 1.35]], "La": [[2.238, 9.957, 7.041], [3.892, 7.887, 10.301], [7.443, 5.976, 4.415], [6.286, 2.447, 0.022], [3.374, 7.16, 3.55], [8.108, 6.455, 0.514], [5.911, 9.804, 1.487], [9.002, 1.084, 7.937], [8.695, 8.67, 6.515], [0.603, 0.638, 2.787], [4.869, 6.425, 7.185]], "N": [[9.997, 3.858, 1.226], [2.131, 1.923, 4.483], [2.794, 10.22, 9.463], [1.481, 10.207, 0.97], [10.787, 0.027, 9.706], [10.947, 5.778, 8.398], [4.311, 3.598, 6.719], [9.38, 0.976, 2.158], [1.963, 4.718, 3.258], [4.285, 3.994, 0.975], [1.622, 2.294, 1.062], [9.882, 9.691, 4.163], [0.673, 0.822, 7.129], [6.283, 7.661, 5.69], [10.901, 6.371, 0.772], [10.925, 2.96, 9.345], [7.148, 3.509, 5.085], [9.754, 1.67, 5.073], [6.371, 7.999, 0.162], [2.518, 2.115, 9.421], [9.601, 4.345, 3.913], [0.497, 8.351, 6.305]], "O": [[4.722, 9.408, 3.561], [4.944, 3.318, 9.405], [2.844, 7.637, 1.436], [2.814, 5.958, 5.707], [4.54, 5.959, 9.459], [6.769, 4.984, 7.435], [4.911, 0.511, 10.707], [8.946, 6.444, 6.243], [1.15, 7.994, 10.127], [8.819, 6.98, 2.79], [5.381, 6.229, 3.0], [6.785, 1.824, 7.281], [1.058, 3.64, 6.443], [2.09, 4.928, 10.24], [8.533, 1.907, 10.401], [6.993, 10.548, 5.541], [9.855, 9.102, 1.268], [5.468, 9.27, 8.843], [7.536, 9.575, 3.019], [4.45, 10.136, 5.953], [2.789, 7.617, 7.876], [5.077, 1.37, 4.984], [0.752, 7.544, 3.331], [8.076, 9.997, 8.246], [1.93, 9.911, 4.352], [7.577, 10.339, 10.763], [7.043, 4.277, 1.806], [3.712, 0.948, 2.255], [9.349, 3.743, 7.108], [8.045, 7.421, 8.887], [4.669, 3.61, 3.589], [4.491, 0.866, 7.813], [8.437, 4.646, 9.868], [6.909, 1.638, 2.857]], "Zr": [[8.461, 0.319, 3.997], [9.364, 0.005, 0.29], [2.815, 3.879, 5.316], [2.825, 0.723, 0.27], [0.002, 5.273, 2.621], [3.589, 0.219, 4.143], [8.727, 3.093, 2.518], [1.3, 6.701, 6.977]]}}, "run_times": ["melt and quench on the learned potential PET-MAD-S 1.6 (with VASP's single points, to correct its pressure), 6 runs (97 to 99 atoms): 6,100 to 9,700 s each on 4 vCPUs (AMD EPYC).", "r²SCAN+rVV10 relaxation in VASP, 6 runs (97 to 99 atoms): 439 to 1,741 s each on 16 vCPUs (AMD EPYC, Intel Xeon).", "r²SCAN response to a field in VASP, 4 runs (97 to 99 atoms): 1,898 to 3,026 s each on 16 vCPUs (AMD EPYC, Intel Xeon).", "r²SCAN+rVV10 force constants in VASP, 4 runs (97 to 99 atoms): 547 to 965 s each on 16 vCPUs (AMD EPYC, Intel Xeon).", "r²SCAN+rVV10 elastic constants in VASP, 6 runs (97 to 99 atoms): 1,087 to 2,266 s each on 16 vCPUs (AMD EPYC, Intel Xeon).", "HSE06 levels in VASP, 4 runs (97 to 99 atoms): 267 to 343 s each on 16 vCPUs (AMD EPYC, Intel Xeon).", "r²SCAN optical spectrum in VASP, 4 runs (97 to 99 atoms): 847 to 1,035 s each on 16 vCPUs (AMD EPYC, Intel Xeon)."]}